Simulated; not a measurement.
{"formula": "CuNiFe2Cr8S16", "space_group": "R3m", "property": "effective masses", "method": {"name": "r²SCAN without spin–orbit coupling or phonons, as the bare bands' conductivity masses, averaged over each edge's carriers at 300 K", "program": "The DFT code and BoltzTraP2 26.3.1"}, "notes": ["A carrier's mass is the harmonic mean over directions.", "The distance to the next band is the least at one k-point, among the states within 0.1 eV of the edge.", "A density-of-states mass is that of one band with both spins which would hold as many carriers.", "The moments are held in their order, which a real crystal may have lost at 300 K. Another order, even of nearly the same energy, can halve or double a heavy mass.", "Values are capped at 50 mₑ. A heavier mass is only rough, and the interpolation's noise can make it far too light.", "The calculated cell is nearly 2 copies of a smaller one. That folds the bands, so the next band can be the same one, brought from another wavevector.", "The remaining notes are on the crystal's structure and ground state.", "r²SCAN's large moments can open a gap in a chalcogenide or pnictide of Fe, Co or Ni that is really a metal, as FeSe is, though a real gap may also be over twice as wide.", "r²SCAN can choose the wrong magnetic order, or give one to a crystal that really has none."], "caution": "Some of these results are doubtful; see the notes after them.", "structure": {"cell": {"a": 7.012, "c": 34.177}, "sites": [["Cu", "3a", 0, 0, 0.0004], ["Ni", "3a", 0, 0, 0.5013], ["Fe", "3a", 0, 0, 0.1251], ["Fe", "3a", 0, 0, 0.6253], ["Cr", "3a", 0, 0, 0.3136], ["Cr", "3a", 0, 0, 0.8133], ["Cr", "9b", 0.1637, 0.8363, 0.396], ["Cr", "9b", 0.1639, 0.8361, 0.8954], ["S", "3a", 0, 0, 0.1914], ["S", "3a", 0, 0, 0.4348], ["S", "3a", 0, 0, 0.6919], ["S", "3a", 0, 0, 0.9335], ["S", "9b", 0.1569, 0.8431, 0.2695], ["S", "9b", 0.1567, 0.8433, 0.7697], ["S", "9b", 0.177, 0.823, 0.5214], ["S", "9b", 0.1777, 0.8223, 0.0225]], "relaxed_in": "r²SCAN", "starting_structure": "a calculated one from the Materials Project"}, "values": {"electron_mass_mₑ": 4.0, "electron_masses_by_direction_mₑ": {"in the ab plane": 3.7, "along c": 4.6}, "electron_density_of_states_mass_mₑ": 3.6, "effective_density_of_conduction_states_at_300_K_per_cm3": 1.7e+20, "distance_to_the_next_conduction_band_of_its_spin_eV": 0.0, "distance_to_the_conduction_bottom_of_the_other_spin_eV": 0.66, "hole_mass_mₑ": 8.0, "hole_masses_by_direction_mₑ": {"in the ab plane": 5.6, "along c": "over 50"}, "hole_density_of_states_mass_mₑ": 7.1, "effective_density_of_valence_states_at_300_K_per_cm3": 4.8e+20, "distance_to_the_next_valence_band_of_its_spin_eV": 0.01, "distance_to_the_valence_top_of_the_other_spin_eV": 0.12}, "ground_state": {"method": "r²SCAN", "program": "dft", "energy_above_hull_meV_per_atom": 0, "magnetic_order": "ferrimagnetic"}, "notes_on_the_results": {"notes": ["Two bands of one spin meet at the conduction bottom, to within 5 meV.", "Holes: 5.58 mₑ in the ab plane and 63 along c, with a harmonic mean of 8.01. Their density-of-states mass, that of one band with both spins which would hold as many carriers as all their valleys do, is 7.14 mₑ. At the edge's own wavevector, the next band of its spin lies 0.07 eV lower. Among the states within 0.1 eV of the edge, that vertical distance falls to about 0.01 eV. The other spin's edge lies about 0.12 eV lower.", "The gap of these bands, 0.15 eV, is well under HSE06's, 0.87, but HSE06 can overstate the gaps of such compounds, so either may be the nearer.", "The real crystal may be a metal, without these band edges."], "on_the_method": {"known_error": "We have no test on magnets or on bands as narrow as its electrons' and holes', whose masses depend strongly on the functional, and whose real carriers often hop as small polarons."}}, "run_times": {"this_property": ["r²SCAN single point with band energies, 8 runs (28 atoms, 108 k-points, spin-polarised): from 37 s (bands at 16 k-points) to 3.3 min (bands at 160 k-points) on 16 vCPUs (AMD EPYC), summing to 19 min.", "BoltzTraP2, band interpolation and Boltzmann transport (28 atoms, 15 bands, 342 irreducible k-points): 11 s on 4 vCPUs (AMD EPYC).", "Together these used 5.1 vCPU-hours."]}}